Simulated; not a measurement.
{"material": "Pm-3m BaZrO₃(100) on I4/mmm WSi₂(101)", "what": "A dielectric film's permittivity, and the inverse capacitance of its ideal interface, calculated in r²SCAN+rVV10", "check_against_measurements": "The interface capacitance from this method failed its check against measurements, so it is only an ideal, abrupt interface's and shouldn't be taken for a real device's. On six measured capacitors it did worse than guessing, being about 60 m²/F too low for two of amorphous Al₂O₃, for which sapphire stood in, and from 7 too low to 9 too high for the others. The permittivities were far better than guessing, but also missed the bars that were set beforehand: the static one through a few crystals with soft modes, and the electronic one narrowly.", "cell": {"method": "Both lattices are from r²SCAN+rVV10 in VASP, and the electrode is strained to fit the film. This is the pair's smallest fit, whose faces needn't be those that would grow. The learned potential PET-MAD, with D3's dispersion, relaxed 32 placings and chose the endings and how the two lie. r²SCAN+rVV10 in our DFT code then relaxed the stack to 0.01 eV/Å, within any symmetry that it nearly had, and with the electrode's last 3 Å held where that potential left it. The DFT runs have no spin. It wasn't searched for unstable modes, and nothing tests whether the two would react.", "film": {"bulk_lattice_lengths_A": [4.195, 4.195, 4.195], "atoms": 120, "thickness_between_outer_atoms_A": 23.3, "plane_at_the_interface_before_relaxing": "4 Zr and 8 O"}, "electrode": {"bulk_lattice_lengths_A": [3.204, 3.204, 7.795], "atoms": 60, "thickness_between_outer_atoms_A": 10.5, "plane_at_the_interface_before_relaxing": "5 Si", "strain_in_the_plane": "+4.8% and −0.4%"}, "shortest_distance_across": "1.73 Å, from the electrode's Si to the film's O"}, "definitions": "The permittivity is along the film's normal. For a film of thickness t, 1/C per area is t/(ε ε₀) plus this one interface's inverse capacitance, and a capacitor's other interface adds its own. t counts from where the film would begin if all its atoms had the density of its middle, and each Å by which that plane is moved into the film adds 11.29/ε m²/F. A negative value only means that the film acts thinner than t. The added oxide thickness is the same quantity in Å of SiO₂. The electrode's imperfect screening is included. A small part of that, the Fermi level's rise within its bands, was worked out from its levels outside the program. Here t counts from 0.57 Å above the electrode's highest atom. Our DFT code's own output counts t from the input's dielectric_boundary, midway between the two sides, and lacks that small part, so it prints another value.", "with_relaxed_ions": {"method": "r²SCAN+rVV10, on 4×3 k-points with 0.15 eV of Gaussian smearing. A charged sheet over the film draws in 3×10¹² holes per cm², and the values come from a straight line through the potential's change in the film. The ions relax in its field, at 0 K, with the film free along its normal and in shear but clamped in its plane. Constant forces cancel those that the first relaxation left. Electrons were tried first, with frozen ions, and gave no value.", "program": "Our DFT code (PAW, 500 eV)", "known_error": "The permittivity was a median of 4% from measurements at room temperature, on 39 crystals, but four of the five measured above 30 came out 18 to 110% too high. The inverse capacitance failed its check, and in trials on about 40 stacks a thicker film, a tighter relaxation or an electrode's finer k-mesh moved it by up to 0.8 m²/F, but for one that then fell into another structure. Along one direction, this crystal's permittivity was 37% too high in a stack and 42% in the bulk.", "warnings": ["Some of these results are doubtful; see the notes after them."], "errors_from_the_lines_bend_and_any_leak_alone": {"permittivity": 0.9, "inverse_capacitance_m2_per_F": 0.05}, "static_permittivity": 48.4, "inverse_interface_capacitance_m2_per_F": 0.8, "added_oxide_thickness_A": 0.3, "notes_on_the_results": {"warnings": ["The gate stack's results may be inaccurate because the permittivity varies by 1.8% near the middle of the film. Use a thicker film of one material.", "So high a permittivity rests on a soft mode, and is very sensitive to the lattice and the temperature."]}}, "with_frozen_ions": {"method": "r²SCAN+rVV10, on 4×3 k-points with 0.15 eV of Gaussian smearing. A charged sheet over the film draws in 3×10¹² holes per cm², and the values come from a straight line through the potential's change in the film. The ions are frozen. Electrons were tried first, with frozen ions, and gave no value.", "program": "Our DFT code (PAW, 500 eV)", "known_error": "The permittivity was 5% too high on average, against 36 measured crystals. This inverse capacitance wasn't compared with measurements. A k-mesh twice as fine moved it by up to 0.3 m²/F on ten electrodes. VASP repeated it within 0.5 on five of the six stacks that had a value in both codes.", "errors_from_the_lines_bend_and_any_leak_alone": {"permittivity": 0.02, "inverse_capacitance_m2_per_F": 0.1}, "electronic_permittivity": 4.52, "inverse_interface_capacitance_m2_per_F": -0.2, "added_oxide_thickness_A": -0.1}, "bulk_crystal": {"method": "The dielectric response of the film's bulk crystal in r²SCAN+rVV10, along the film's normal, at 0 K and in a fixed cell", "program": "our DFT code", "known_error": "Against measurements, the electronic value was 5% too high on average (41 crystals). The static one was a median of 5% off (43), but up to 60% too high where a mode is soft, and over three times too high in rutile.", "pressure_at_this_lattice_GPa": -0.2, "static_permittivity": 50.1, "electronic_permittivity": 4.51}, "structure": {"about": "As relaxed above. The first 120 atoms are the film's.", "cell_in_the_plane_A": [[-8.389, 0.0], [-4.195, -8.389]], "symbols": "Ba O Zr O O Ba O Zr O O Ba O Zr O O Ba O Zr O O Ba O Zr O O Ba O Zr O O Ba O Zr O O Ba O Zr O O Ba O Zr O O Ba O Zr O O Ba O Zr O O Ba O Zr O O Ba O Zr O O Ba O Zr O O Ba O Zr O O Ba O Zr O O Ba O Zr O O Ba O Zr O O Ba O Zr O O Ba O Zr O O Ba O Zr O O Ba O Zr O O Ba O Zr O O Ba O Zr O O Si W Si Si W Si Si W Si Si W Si Si W Si Si W Si Si W Si Si W Si Si W Si Si W Si Si W Si Si W Si Si W Si Si W Si Si W Si Si W Si Si W Si Si W Si Si W Si Si W Si", "positions_A": "-8.32 -4.17 41.26; -6.23 -2.09 41.41; -6.23 -2.09 39.37; -8.33 -2.10 39.34; -6.23 -4.19 39.34; -8.33 -4.19 37.19; -6.23 -2.09 37.22; -6.23 -2.09 35.13; -8.33 -2.09 35.13; -6.23 -4.19 35.13; -8.33 -4.19 33.03; -6.23 -2.09 33.03; -6.23 -2.09 30.94; -8.33 -2.10 30.93; -6.23 -4.19 30.94; -8.33 -4.19 28.84; -6.23 -2.10 28.84; -6.23 -2.09 26.74; -8.33 -2.09 26.74; -6.24 -4.19 26.74; -8.33 -4.18 24.65; -6.23 -2.09 24.64; -6.24 -2.10 22.54; -8.33 -2.11 22.54; -6.23 -4.20 22.60; -8.34 -4.22 20.45; -6.21 -2.25 20.42; -6.24 -1.98 18.30; -8.31 -2.47 18.24; -6.06 -4.20 18.11; -4.13 -4.21 41.26; -2.04 -2.09 41.41; -2.03 -2.09 39.37; -4.13 -2.09 39.34; -2.03 -4.19 39.34; -4.13 -4.19 37.19; -2.03 -2.09 37.22; -2.03 -2.09 35.13; -4.13 -2.09 35.13; -2.04 -4.19 35.13; -4.13 -4.19 33.03; -2.03 -2.09 33.03; -2.03 -2.09 30.94; -4.13 -2.09 30.93; -2.04 -4.19 30.93; -4.13 -4.19 28.84; -2.03 -2.09 28.84; -2.04 -2.09 26.74; -4.13 -2.10 26.74; -2.03 -4.19 26.75; -4.13 -4.19 24.66; -2.03 -2.10 24.64; -2.04 -2.08 22.54; -4.14 -2.08 22.54; -2.06 -4.18 22.54; -4.17 -4.17 20.54; -2.02 -1.93 20.42; -2.04 -2.21 18.30; -4.11 -1.71 18.24; -2.16 -4.19 18.82; -8.32 -8.41 41.26; -6.17 -6.29 41.41; -6.23 -6.29 39.37; -8.33 -6.29 39.39; -2.04 0.00 39.34; -4.13 0.00 37.19; -6.28 -6.29 37.22; -6.23 -6.29 35.13; -8.33 -6.29 35.08; -2.03 0.00 35.13; -4.13 0.00 33.03; -6.18 -6.29 33.03; -6.23 -6.29 30.94; -8.33 -6.29 30.99; -2.03 0.00 30.94; -4.13 0.00 28.84; -6.30 -6.29 28.84; -6.23 -6.29 26.75; -8.32 -6.29 26.66; -2.04 0.00 26.74; -4.14 -0.01 24.65; -6.10 -6.29 24.65; -6.25 -6.29 22.58; -8.32 -6.29 22.75; -6.23 -8.37 22.60; -8.34 -8.36 20.45; -6.44 -6.29 20.42; -6.09 -6.29 18.37; -8.32 -6.29 18.28; -6.06 -8.38 18.11; -12.52 -8.37 41.26; -10.48 -6.29 41.41; -10.42 -6.29 39.37; -4.13 -6.29 39.29; -6.23 0.00 39.34; -8.33 0.00 37.19; -10.38 -6.29 37.22; -10.42 -6.29 35.13; -4.13 -6.29 35.17; -6.23 0.00 35.13; 0.06 0.00 33.03; -10.47 -6.29 33.03; -10.42 -6.29 30.94; -4.13 -6.29 30.88; -6.23 0.00 30.93; 0.06 0.00 28.84; -10.35 -6.29 28.84; -10.43 -6.29 26.74; -4.13 -6.29 26.84; -6.22 0.00 26.75; 0.06 0.00 24.66; -10.54 -6.29 24.66; -10.42 -6.29 22.55; -4.14 -6.29 22.41; -6.25 -0.01 22.54; 0.03 -0.02 20.54; -10.13 -6.29 20.53; -10.56 -6.29 18.47; -4.14 -6.29 18.89; -10.55 -8.38 18.82; -9.60 -2.93 6.00; -7.14 -2.93 6.87; -8.90 -1.26 7.75; -2.32 -2.93 8.73; -8.29 -2.94 9.75; -1.68 -1.25 10.70; -7.69 -1.26 11.67; -9.46 -2.94 12.62; -7.05 -2.97 13.65; -8.86 -1.26 14.55; -6.43 -4.57 15.69; -8.26 -2.83 16.47; -5.41 -1.26 6.00; -2.94 -1.26 6.87; -8.90 -7.97 7.75; -6.51 -1.26 8.73; -4.09 -1.25 9.75; -10.07 -7.96 10.69; -7.69 -7.96 11.67; -5.26 -1.24 12.62; -2.86 -1.22 13.65; -8.84 -7.97 14.65; -2.22 -2.88 15.44; -4.06 -1.36 16.47; -5.41 -7.97 6.00; -11.33 -7.97 6.87; -4.71 -6.29 7.75; -6.51 -7.97 8.73; -4.10 -7.97 9.76; -5.87 -6.29 10.70; -3.50 -6.29 11.67; -5.29 -7.95 12.67; -11.24 -7.97 13.60; -4.72 -6.29 14.63; -6.42 -1.30 15.44; -12.20 -8.00 16.24; -9.60 -6.29 6.00; -7.14 -6.29 6.87; -8.90 -4.61 7.75; -10.71 -6.29 8.73; -8.29 -6.29 9.75; -10.07 -4.62 10.69; -7.69 -4.62 11.67; -9.46 -6.29 12.64; -7.06 -6.29 13.72; -8.84 -4.60 14.65; -6.43 -8.01 15.69; -8.27 -6.29 16.55; -5.41 -4.61 6.00; -2.94 -4.61 6.87; -4.71 -2.93 7.75; -6.51 -4.61 8.73; -4.10 -4.61 9.76; -5.87 -2.94 10.70; -3.49 -2.93 11.67; -5.29 -4.63 12.67; -2.85 -4.61 13.60; -4.67 -2.93 14.55; -10.60 -6.29 15.47; -3.81 -4.58 16.24"}, "run_times": ["structure search with the learned potential PET-MAD and D3 (180 atoms): 383 s on 16 vCPUs (AMD EPYC).", "r²SCAN+rVV10 relaxation of the stack in our DFT code (180 atoms): 1,117 s on 16 vCPUs (AMD EPYC).", "r²SCAN+rVV10 gating of the stack with frozen ions in our DFT code, 2 runs (180 atoms): 783 to 1,001 s each on 32 vCPUs (AMD EPYC).", "r²SCAN+rVV10 gating of the stack with relaxed ions in our DFT code (180 atoms): 3,550 s on 60 vCPUs (Intel Xeon).", "r²SCAN+rVV10 dielectric response of the bulk crystal in our DFT code (5 atoms): 16 s on 16 vCPUs (AMD EPYC)."]}